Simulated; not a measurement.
{"formula": "LaAg", "space_group": "Pm-3m", "property": "relaxed structure and ground state", "method": {"name": "LDA", "program": "dft", "in_general": "The crystal is relaxed with density functional theory in a plane-wave PAW code, using LDA, the local density approximation, with spin. DFT starts from a learned potential's guess (PET-MAD or PET-OMat) where that lies near the starting structure, and from the starting structure too where the guess goes far. A few collinear magnetic orders are tried wherever a moment survives, and the relaxation keeps the starting symmetry unless such an order lowers it. All this is at 0 K, for perfectly ordered crystals, without zero-point energy, spin–orbit coupling, a Hubbard U or long-range dispersion forces.", "caveats": ["Its PAW files were made for PBE, and in tests two programs' LDA formation energies typically differed by 0.01 eV per atom, and by 0.02 in oxides."]}, "values": {"volume_Å3_per_atom": 25.46, "density_g_per_cm3": 8.05, "formation_energy_eV_per_atom": -0.217, "band_gap_eV": 0.0, "magnetic_order": "none"}, "structure": {"cell": {"a": 3.706}, "sites": [["La", "1a", 0, 0, 0], ["Ag", "1b", 0.5, 0.5, 0.5]], "relaxed_in": "LDA", "starting_structure": "a calculated one from the Materials Project", "before_relaxation": {"space_group": "Pm-3m", "cell": {"a": 3.811}, "sites": [["La", "1a", 0, 0, 0], ["Ag", "1b", 0.5, 0.5, 0.5]]}}, "notes_on_the_results": {"notes": ["Relaxed LaAg: space group Pm-3m, 2 atoms in the primitive cell, 25.46 Å³ per atom, 8.05 g/cm³", "Neighbours: La has 8 Ag at 3.21 Å and 6 La at 3.71 Å. Ag has 8 La at 3.21 Å and 6 Ag at 3.71 Å.", "Formation energy: −0.217 eV per atom, from double hcp La (space group P6_3/mmc) and fcc Ag (space group Fm-3m).", "Magnetism: no moments. No lower state came from starting with parallel or opposed spins.", "Band gap (LDA): none, so it is a metal. The density of states at the Fermi level, averaged over about 0.1 eV, is 1.02 per eV per atom."]}, "run_times": {"this_calculation": ["The learned potential PET-MAD, first guess at the structure, which DFT may not use (2 atoms): 10 s on 4 vCPUs (AMD EPYC).", "LDA single point, 8 runs: from 1 s (2 atoms, 256 k-points, spin-polarised) to 5 s (4 atoms, 512 k-points, spin-polarised, light settings) on 4 vCPUs (AMD EPYC), summing to 19 s.", "LDA relaxation, 2 runs (2 atoms, 4 steps): 7 s (13×13×13 k-mesh) and 15 s (4,394 k-points) on 4 vCPUs (Intel Xeon).", "LDA single point with band energies (2 atoms, 864 k-points, bands at 146 k-points): 2 s on 4 vCPUs (AMD EPYC).", "Together these used 3.5 vCPU-minutes."]}}